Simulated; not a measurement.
{"formula": "MgAl2B28", "space_group": "Cm", "property": "elastic stiffness", "method": {"name": "r²SCAN, from the stresses under strains of about 1% with the atoms relaxed, at 0 K", "program": "dft", "known_error": "In our tests of r²SCAN on semiconductors and insulators without moments, the bulk modulus was typically 6% from the measured one (167 crystals), and the shear modulus 4%, mostly too high (57)."}, "notes": ["The constants are the independent ones, in Voigt's notation, with x along a and y in the plane of a and b.", "The first three moduli are a polycrystal's, as Hill's means of Reuss's and Voigt's bounds, and they give the sound speeds and the Debye temperature. The hydrostatic bulk modulus is a single crystal's, in the limit of zero pressure. The minimum conductivity is Cahill's estimate of what vibrations alone would carry in the same solid fully disordered, at high temperature, and isn't the crystal's.", "An elastically stable crystal can still have unstable vibrations."], "structure": {"cell": {"a": 9.918, "b": 10.233, "c": 5.872, "beta": 125.71}, "sites": [["Mg", "2a", -0.0014, 0, -0.0022], ["Al", "2a", 0.2778, 0, 0.8629], ["Al", "2a", 0.6148, 0, 0.7989], ["B", "4b", 0.0289, 0.1848, 0.6207], ["B", "4b", 0.0305, 0.1851, 0.3125], ["B", "4b", 0.0442, 0.3356, 0.4803], ["B", "4b", 0.1902, 0.3383, 0.1341], ["B", "4b", 0.2024, 0.1873, 0.298], ["B", "4b", 0.2031, 0.1881, 0.9866], ["B", "4b", 0.2441, 0.403, 0.6787], ["B", "4b", 0.3183, 0.3324, 0.5075], ["B", "4b", 0.3201, 0.3302, 0.0101], ["B", "4b", 0.3422, 0.0852, 0.2818], ["B", "4b", 0.3903, 0.417, 0.3297], ["B", "4b", 0.4104, 0.172, 0.5983], ["B", "4b", 0.4171, 0.1737, 0.1087], ["B", "4b", 0.4847, 0.0996, 0.9223]], "relaxed_in": "r²SCAN", "starting_structure": "a calculated one from the Alexandria database"}, "values": {"bulk_modulus_GPa": 188, "shear_modulus_GPa": 178, "young_modulus_GPa": 406, "poisson_ratio": 0.14, "elastically_stable": true, "elastic_constants_GPa": {"C11": 528, "C12": 37.5, "C13": 59.6, "C22": 451, "C23": 19.3, "C33": 495, "C44": 141, "C55": 198, "C66": 137, "C15": -53.8, "C25": -3.9, "C35": 10.0, "C46": -31.5}, "density_g_per_cm3": 2.61, "hydrostatic_bulk_modulus_GPa": 187, "bulk_modulus_bounds_GPa": [187, 190], "shear_modulus_bounds_GPa": [170, 186], "universal_anisotropy_index": 0.47, "bulk_over_shear_modulus": 1.06, "young_moduli_along_x_y_z_GPa": [503, 448, 486], "linear_compressibilities_along_x_y_z_per_TPa": [1.59, 2.01, 1.74], "longitudinal_sound_speed_km_per_s": 12.8, "transverse_sound_speed_km_per_s": 8.25, "mean_sound_speed_km_per_s": 9.05, "debye_temperature_K": 1359, "minimum_lattice_thermal_conductivity_W_per_m_K": 4.1}, "measured": ["Measured on Mg0.5AlB14 (alloy, MgAlB14 type, orthorhombic, Imma): density 2.6 g/cm³."], "ground_state": {"method": "r²SCAN", "program": "dft", "energy_above_hull_meV_per_atom": 22, "magnetic_order": "none"}, "notes_on_the_results": {"notes": ["The remaining notes are on the crystal's structure and ground state.", "The crystal lies 22 meV per atom above another structure of this formula, one from the Materials Project in space group P1.", "At its size, the gap in r²SCAN is typically 20 to 40% too narrow, by our tests, and can be under half the real one."]}, "run_times": {"this_property": ["r²SCAN relaxation in a fixed cell for the elastic constants, 9 runs (31 atoms, 245 k-points): from 25 s (2 steps) to 88 s (5 steps) on 16 vCPUs, summing to 8.2 min.", "r²SCAN single point for the elastic constants (31 atoms, 245 k-points): 14 s on 16 vCPUs (AMD EPYC).", "Together these used 2.2 vCPU-hours."]}}